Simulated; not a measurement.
{"formula": "Ca2AlTaO6", "space_group": "P2_1/c", "property": "relaxed structure and ground state", "method": {"name": "B3LYP", "program": "dft", "in_general": "The crystal is relaxed with density functional theory in a plane-wave PAW code, using B3LYP, a hybrid functional that was fitted to molecules, with a fifth of exact exchange, with spin. DFT starts from a learned potential's guess (PET-MAD or PET-OMat) where that lies near the starting structure, and from the starting structure too where the guess goes far. A few collinear magnetic orders are tried wherever a moment survives, and the relaxation keeps the starting symmetry unless such an order lowers it. All this is at 0 K, for perfectly ordered crystals, without zero-point energy, spin–orbit coupling, a Hubbard U or long-range dispersion forces. Here r²SCAN relaxes each crystal first and searches its magnetic orders. B3LYP then relaxes it again on a coarser k-mesh, and its energy is corrected to the usual mesh by the change that r²SCAN shows between the two. In HSE06, where we tested it, that leaves an error of about 2 meV per atom in an insulator, and up to 20 in a metal. Where both functionals give a crystal no moments and a gap of over 0.15 eV, and r²SCAN shows that the coarser mesh displaces its structure, that is corrected in the same way."}, "structure": {"cell": {"a": 5.394, "b": 5.465, "c": 9.357, "beta": 125.06}, "sites": [["Ca", "4e", 0.2414, 0.0365, 0.749], ["Al", "2a", 0, 0, 0], ["Ta", "2d", 0.5, 0, 0.5], ["O", "4e", 0.1703, 0.2166, 0.4623], ["O", "4e", 0.2451, 0.7094, 0.4615], ["O", "4e", 0.3185, 0.0177, 0.2456]], "relaxed_in": "B3LYP", "starting_structure": "a calculated one from the Open Quantum Materials Database", "before_relaxation": {"space_group": "P2_1/c", "cell": {"a": 5.363, "b": 5.422, "c": 9.299, "beta": 125.05}, "sites": [["Ca", "4e", 0.2402, 0.0368, 0.7486], ["Al", "2a", 0, 0, 0], ["Ta", "2d", 0.5, 0, 0.5], ["O", "4e", 0.1678, 0.2178, 0.4607], ["O", "4e", 0.2423, 0.7085, 0.4599], ["O", "4e", 0.3206, 0.0173, 0.2447]]}}, "values": {"volume_Å3_per_atom": 11.29, "density_g_per_cm3": 5.65, "formation_energy_eV_per_atom": -3.373, "band_gap_eV": 6.15, "least_direct_gap_eV": 6.24, "magnetic_order": "none"}, "notes_on_the_results": {"notes": ["Relaxed Ca₂AlTaO₆: space group P2_1/c, 20 atoms in the primitive cell, 11.29 Å³ per atom, 5.65 g/cm³", "Neighbours: Ca has 10 O (8 at 2.36 to 2.70 and 2 at 3.06 Å) [2 more O at 3.24 to 3.25 Å]. Al has 6 O at 1.93 Å [AlO₆ octahedron]. Ta has 6 O at 1.99 Å [TaO₆ octahedron]. O1 has 1 Al at 1.93 Å, 1 Ta at 1.99 Å (Al–O–Ta 156°) and 3 Ca (1 at 2.39, 1 at 2.61 and 1 at 2.67 Å). O2 has 1 Al at 1.93 Å, 1 Ta at 1.99 Å (Al–O–Ta 156°) and 3 Ca (1 at 2.39, 1 at 2.60 and 1 at 2.70 Å). O3 has 1 Al at 1.93 Å, 1 Ta at 1.99 Å (Al–O–Ta 156°) and 4 Ca (1 at 2.36, 1 at 2.48 and 2 at 3.06 Å). The shortest Ca–Al distance is 3.17 Å, Ca–Ta 3.18 Å, Ca–Ca 3.78 Å and Al–Ta 3.83 Å.", "Formation energy: −3.373 eV per atom, from fcc Ca (space group Fm-3m), fcc Al (space group Fm-3m), bcc Ta (space group Im-3m) and O₂ molecules.", "Magnetism: no moments.", "r²SCAN had relaxed the crystal to 11.06 Å³ per atom.", "Band gap (B3LYP): 6.15 eV, indirect, from a point near k = (0.4, 0.33, −0.4) to Γ. The least direct gap is 6.24 eV, at Γ. On this structure r²SCAN's gap is 4.72 eV, and its least direct gap is 4.81 eV. Here k is in the reciprocal axes of the conventional cell."]}, "run_times": {"this_calculation": ["r²SCAN single point, 3 runs (20 atoms): from 9 s (18 k-points) to 43 s (200 k-points) on 4 vCPUs (Intel Xeon), summing to 74 s.", "r²SCAN single point (20 atoms, 200 k-points): 14 s on 16 vCPUs (Intel Xeon).", "r²SCAN relaxation (20 atoms, 36 k-points, 4 steps): 10 s on 4 vCPUs (Intel Xeon 6975P-C).", "B3LYP relaxation (20 atoms, 18 k-points, 5 steps): 34 s on 16 vCPUs (AMD EPYC).", "r²SCAN single point with band energies, 2 runs (20 atoms, 36 k-points): 5 s (bands at 40 k-points) and 12 s (bands at 97 k-points) on 16 vCPUs (AMD EPYC).", "B3LYP single point with band energies (20 atoms, 24 k-points, bands at 3 k-points): 16 s on 16 vCPUs (AMD EPYC).", "Together these used 27 vCPU-minutes."]}}